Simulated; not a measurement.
{"formula": "BaAg2SnSeS3", "space_group": "P1", "property": "point defect", "of": {"defect": "Ba vacancy"}, "method": {"name": "HSE06 supercell at one k-point, with the atoms held where r²SCAN+rVV10 left them after a search in PBEsol, and corrected for its size", "program": "VASP 6.6.1, with our DFT code for the band gap and the permittivities, and pydefect 0.10.1 for the correction"}, "notes": ["Charges from +2 to −2 were calculated, in a supercell of 48 atoms whose images lie 10.9 Å apart. There, at one mean-value k-point, away from Γ, VASP relaxed 35 defect structures with PBEsol, and then, with r²SCAN+rVV10, the best at each charge that the defect held. A relaxation stops, often at its first step in the second functional, once it is predicted to gain under 4 meV more in the first or 8 meV in the second, and that gain is counted. One that runs out of steps may have up to 50 meV left. The size correction (after Kumagai and Oba) uses a static permittivity of 10.1 to 14.6 by axis.", "At a charge of 0 or above, the vacancy's holes can bond the anions around it in many ways. So further starting structures brought those anions together, or moved one towards the empty site. The most promising new structures, if any, were also relaxed in r²SCAN+rVV10, and count where it finds them clearly lower. A still lower one isn't ruled out.", "A shallow level's depth isn't the hybrid's own, since the model takes its mass and permittivity from the study in r²SCAN.", "The remaining notes are on the crystal's structure and ground state.", "r²SCAN+rVV10 puts Cu's and Ag's filled d levels too high, so such a compound's gap is typically 0.6 to 1.1 eV too narrow, and can close."], "caution": "Some of these results are doubtful; see the notes after them.", "values": {"host_band_gap_eV": 1.21, "stable_charges": [0, -1, -2], "transition_levels": [{"charges": "0/-1", "above_valence_band_eV": 0.04, "below_conduction_band_eV": 1.17, "kind": "shallow acceptor"}, {"charges": "-1/-2", "above_valence_band_eV": 0.17, "below_conduction_band_eV": 1.04, "kind": "shallow acceptor"}]}, "structure": {"cell": {"a": 6.4, "b": 6.44, "c": 6.487, "alpha": 115.2, "beta": 111.86, "gamma": 101.19}, "sites": [["Ag", "1a", 0, 0, 0], ["Ag", "1a", 0.3861, 0.356, 1.0005], ["Ba", "1a", 0.7019, 0.1931, 0.512], ["Sn", "1a", 0.1956, 0.6853, 0.4907], ["Se", "1a", 0.2312, 0.7214, 0.9069], ["S", "1a", 0.1741, 0.0612, 0.5101], ["S", "1a", 0.5612, 0.6531, 0.4849], ["S", "1a", 0.8306, 0.3162, 0.105]], "relaxed_in": "r²SCAN+rVV10", "starting_structure": "a calculated one from the Open Quantum Materials Database"}, "ground_state": {"method": "r²SCAN+rVV10", "program": "our DFT code", "energy_above_hull_meV_per_atom": 4, "magnetic_order": "none"}, "notes_on_the_results": {"notes": ["VASP then ran HSE06 on two of the defect's structures and on the perfect cell, with the atoms held. Those are the states that were stable in r²SCAN or might become so, and the hybrid hasn't tested any other charge. The valence-band top is the perfect cell's highest level, moved by r²SCAN's step from its k-point to the true top, and the gap of 1.2 eV is HSE06's by our DFT code. These values leave out spin–orbit coupling, which hardly changes the ground state's gap.", "As the Fermi level rises through the gap, the defect's charge goes from 0 to −1, then −2. (0/−1) is shallow: no deeper state of its hole was found, and a hydrogen-like model with a calculated band mass of 0.44 free-electron masses binds it by roughly 0.042 eV. (−1/−2) is shallow: no deeper state of its hole was found, and a hydrogen-like model with a calculated band mass of 0.44 free-electron masses binds it by roughly 0.17 eV. No positive state was found to be stable in the gap.", "Counting from the valence-band top, the study from r²SCAN+rVV10's energies, in the same gap, has (0/−1) shallow, about 0.042 eV from the valence-band top by a hydrogen-like model; (−1/−2) shallow, about 0.17 eV from the valence-band top by a hydrogen-like model.", "At a charge of −2, its 6 nearest S (at first 3.30 to 3.38 Å away) move about 0.1 Å outwards, its 2 nearest Se (at first 3.35 Å away) move about 0.05 Å inwards, and its 4 nearest Ag (at first 3.87 to 4.00 Å away) move by 0.2 to 0.4 Å inwards.", "In HSE06 some of the charge is in a band at a charge of −1, so that state is left out.", "These further numbers aren't settled. A state at a charge of −1 isn't counted, since some of the charge is in a band. If it is counted, then by HSE06's own states, at −1 and −2, (−1/−2) lies 0.37 eV inside the valence band. The energy of so spread a hole depends on the cell. At its one k-point, the perfect crystal's highest filled level lies 0.78 eV below the valence-band top, and the hole gains up to 0.11 eV by exchange with itself."], "on_the_method": {"known_error": "This sort of defect wasn't checked systematically, but donors' levels deeper than 0.1 eV were 0.3 eV from measured ones on average, and anion vacancies' 0.5 eV."}}, "run_times": {"this_property": ["Our DFT code, r²SCAN single point (8 atoms, 4×4×4 k-mesh): 13 s on 4 vCPUs (AMD EPYC).", "Our DFT code, r²SCAN single point (8 atoms, 6×6×6 k-mesh): 13 s on 16 vCPUs (AMD EPYC).", "Our DFT code, r²SCAN single point with band energies (8 atoms, 5×5×5 k-mesh, bands at 373 k-points): 24 s on 16 vCPUs (AMD EPYC).", "Our DFT code, r²SCAN single point with band energies, 2 runs (8 atoms, 5×5×5 k-mesh): 21 s (bands at 15 k-points) and 25 s (bands at 30 k-points) on 4 vCPUs (AMD EPYC).", "Our DFT code, HSE06 single point with band energies (8 atoms, 100 k-points, bands at 2 k-points): 5.1 min on 16 vCPUs (AMD EPYC).", "Our DFT code, r²SCAN single point with band energies (8 atoms, 5×5×5 k-mesh, bands at 4 k-points): 26 s on 4 vCPUs (AMD EPYC).", "Our DFT code, r²SCAN DFPT Γ-point phonons, permittivity and Born charges with their ground state (8 atoms, 5×5×5 k-mesh, further k-points of its own for the field's response): 73 s on 16 vCPUs (AMD EPYC).", "pydefect, finite-size charge corrections, 14 runs: 2 to 3 s each on 4 vCPUs (AMD EPYC), summing to 32 s.", "Its runs, timed or not, include those on the perfect crystal, and the semilocal search for the defect's structures."]}}